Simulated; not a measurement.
{"formula": "SrCa2CrF8", "space_group": "Pmmm", "property": "magnetic ordering temperature, exchange couplings and magnons", "method": {"name": "r²SCAN+U (U = 1 eV on Cr) fit to collinear orders' energies, with a classical Monte Carlo", "program": "The DFT code and UppASD 6.0.2", "known_error": "On oxides and fluorides with a U it was mostly too low, and came within a quarter of the measured ordering temperature for 7 of 9 in our first test but only 1 of 11 in a second, where it gave 0.1 to 2 times the measured one, and it was far too high for a ferromagnetic iodide."}, "notes": ["The couplings are from the energies of collinear orders, with the relaxed crystal held. 14 runs were made, in cells of up to 24 atoms. The k-meshes have 30 to 45 points.", "The Curie–Weiss temperature is much rougher than an ordering temperature, and can have the wrong sign where couplings compete.", "A coupling's neighbours are the number of such pairs that an atom of its first site has, on average.", "With the same couplings, quantum spins S would have mean-field and Curie–Weiss temperatures (S + 1)/S times as large as these classical ones.", "With a U the couplings and magnons may still be too strong. Classical spins order too low, which can hide that in the temperature.", "The remaining notes are on the crystal's structure and ground state.", "In our tests on five chlorides and bromides, the gap in r²SCAN with a U was up to 1.5 eV too narrow. We have tested no fluoride, whose gap may be several eV too narrow.", "r²SCAN+U can choose the wrong magnetic order, or give one to a crystal that really has none."], "caution": "Some of these results are doubtful; see the notes after them.", "values": {"neel_temperature_K": 1.9, "mean_field_temperature_K": 6.0, "curie_weiss_temperature_K": -5.8, "model_keeps_the_order": true, "magnon_bandwidth_meV": 0.77, "fastest_magnon_speed_km_per_s": 0.44, "mean_spins_with_what_they_induce_μB": {"Cr": 4.0}, "chief_couplings": [{"pair": "Cr–Cr", "distance_Å": 4.04, "neighbours": 2, "spins": "opposed", "J_meV": -0.65}, {"pair": "Cr–Cr", "distance_Å": 5.46, "neighbours": 2, "spins": "opposed", "J_meV": -0.11}, {"pair": "Cr–Cr", "distance_Å": 6.8, "neighbours": 4, "spins": "parallel", "J_meV": 0.0}]}, "structure": {"cell": {"a": 4.042, "b": 5.463, "c": 7.432}, "sites": [["Sr", "1a", 0, 0, 0], ["Ca", "2t", 0.5, 0.5, 0.2647], ["Cr", "1c", 0, 0, 0.5], ["F", "2o", 0.5, 0.2603, 0], ["F", "2p", 0.5, 0.2459, 0.5], ["F", "4u", 0, 0.2484, 0.2781]], "relaxed_in": "r²SCAN+U (U = 1 eV on Cr)", "starting_structure": "a calculated one from the Alexandria database"}, "ground_state": {"method": "r²SCAN+U", "program": "dft", "energy_above_hull_meV_per_atom": 79, "magnetic_order": "antiferromagnetic"}, "notes_on_the_results": {"notes": ["They are fitted to E = −Σ J e·e over pairs of unit vectors, so a positive J favours parallel spins. There are 4 couplings, out to 7.4 Å, which take in those of longer bonds. Of the couplings, 1 is too small to tell from none, and taken as none. The model lacks a coupling between spins two steps apart along a row of neighbours, at 8.1 Å, which no order in a merely doubled cell can show. The fit misses the energies by 0.00 meV per spin, where those energies span 1.5 meV per spin.", "All of one atom's couplings add up to: Cr +1.54 meV. In such a sum each counts as positive where it favours this order. In the model, parallel spins lie 1.5 meV per spin above this order, with the structure held.", "In the model this order is stable against every small turn, so no spiral, canting or other order lies lower. But the coupling that the model lacks, two steps along a row, can turn such an order into a spiral, and usually lowers the ordering temperature. So a spiral isn't ruled out for the crystal.", "In one direction its order has next to no stiffness, since its layers or chains are hardly coupled or since couplings cancel, and a lone layer or chain of such spins never quite orders. So the Monte Carlo's figure is only an estimate: the temperature at which the order spreads across the finite sample that was simulated, or across one of its layers. Whether and where the real crystal orders would depend on its anisotropy and on quantum fluctuations, which are left out.", "The magnons are from linear spin-wave theory without anisotropy. The long waves' speed in the slowest direction couldn't be settled."]}, "run_times": {"this_property": ["r²SCAN+U single point, 14 runs (24 atoms, spin-polarised): from 22 s to 44 s (both of those: 36 k-points) on 4 vCPUs (Intel Xeon), summing to 7.4 min.", "UppASD, classical Heisenberg Monte Carlo temperature scan with the model's ground state and spin waves (2 spins and 8 couplings per cell, supercells of some thousands of spins): 40 s on 16 vCPUs (AMD EPYC).", "Together these used 40 vCPU-minutes."]}}